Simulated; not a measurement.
{"formula": "NbBeSi", "space_group": "Pnma", "property": "optical response and colour of a metal", "method": {"name": "r²SCAN", "program": "dft", "known_error": "In our tests on 21 metals, its reflectance near 633 nm missed the measured one by 4 percentage points in the median, but by 19 to 28 in copper, TiN and AuAl₂, and in an earlier test by 38 in VN."}, "notes": ["The spectrum is that of independent particles, without local fields or spin–orbit coupling. The free electrons' damping isn't calculated, but taken as 0.1 eV. The transitions between bands are smeared by 0.1 eV, and their lifetimes, which would smooth peaks and dips, are left out.", "A reflectance is a flat surface's at normal incidence, and the colour is that of its mirror reflection in daylight. They and ε are means over polarisations. The film is free-standing and has that mean ε, and the sunlight is AM1.5G. The sphere is far smaller than the wavelength, and a value for a range is a mean over photon energy.", "The lowest plasmon is taken as the first energy at which ε₁ rises through zero with an ε₂ under 2, or under 5 if that zero is sharp. The strongest peak of energy loss can lie far higher. Over 8 eV ε₁ often grazes zero, so the plasmon can be many eV wide, and another zero could have counted. Its energy hasn't been tested against measurement."], "structure": {"cell": {"a": 6.031, "b": 3.628, "c": 6.909}, "sites": [["Nb", "4c", -0.0059, 0.25, 0.1904], ["Be", "4c", 0.2087, 0.25, 0.6006], ["Si", "4c", 0.3113, 0.25, 0.9198]], "relaxed_in": "r²SCAN", "starting_structure": "a guess, made by putting other elements into another crystal's structure, and relaxing or resizing it with learned potentials"}, "values": {"unscreened_plasma_energy_of_free_electrons_eV": 4.24, "least_unscreened_plasma_energy_over_polarisations_eV": 3.37, "polarisation_of_plasmon_and_onset": "along a", "lowest_plasmon_eV": 20.61, "interband_onset_eV": null, "reflectance_percent": {"450 nm": 50, "550 nm": 52, "633 nm": 53, "650 nm": 54}, "permittivity_at_633_nm": {"ε1": 3.8, "ε2": 20}, "interband_ε2": {"0.5 eV": 49, "0.75 eV": 41, "1 eV": 45, "1.25 eV": 33, "1.5 eV": 26, "2 eV": 20, "3 eV": 15, "5 eV": 13}, "colour_CIELAB": {"L*": 77, "a*": 1, "b*": 3, "C*": 3}, "sunlight_absorbed_by_an_opaque_piece_percent": 43, "daylight_through_a_10_nm_film_percent": 22, "width_of_hyperbolic_range_eV": 0.0, "absorption_of_a_small_sphere_in_water_um2_per_um3": {"400 to 700 nm": 13, "700 to 1350 nm": 4.5}, "mean_interband_ε2_from_800_to_2500_nm": 38}, "ground_state": {"method": "r²SCAN", "program": "dft", "energy_above_hull_meV_per_atom": 6, "magnetic_order": "none"}, "notes_on_the_results": {"notes": ["The free electrons' plasma energy is 4.24 eV (4.8 along a, 4.4 along b and 3.4 along c). The plasmon is given for light polarised along a, where the crystal conducts best. That polarisation's ε₁ first rises through zero at 3.03 eV, but with an ε₂ of 12 that is too damped to count as a plasmon. The lowest zero that is sharp, or has little loss, is the plasmon at 20.61 eV.", "For light polarised along a, the ε₂ of the transitions between bands is already over 1 at 0.3 eV, the lowest energy that is looked at, so no onset is given. A clear window, in which it stays under 1 just above the plasmon, is looked for only where the plasmon lies under 5 eV.", "At 633 nm, by axis, ε is −6.3 + 20i along a, 4.4 + 17i along b and 13 + 24i along c. Depending on the polarisation, it reflects 61% along a, 48% along b and 51% along c, a contrast of 13 points.", "The absorption of a small sphere of it in water has no strong, clear peak between 0.5 and 5 eV, but rises to 36 μm² per μm³ by 5 eV. The sphere's plasmon needs ε₁ near −3.5 and a small ε₂.", "From 0.62 eV to 3.02 eV, ε₁ is negative for one polarisation and positive for another, and that is the widest of several such stretches. But to count as hyperbolic it has to be larger in size than ε₂ in both, and no such range is 0.05 eV wide. Within that stretch it comes nearest at 1.58 eV, where ε is −16 + 26i along a, −1.8 + 24i along b and 13 + 20i along c."]}, "run_times": {"this_property": ["r²SCAN single point with independent-particle optics (12 atoms, 400 k-points, 200-point k-mesh for the optics, 109 bands, k·p interpolation between the k-points): 90 s on 4 vCPUs (Intel Xeon)."]}}